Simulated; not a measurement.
{"formula": "EuY2TaO7", "space_group": "Cmcm", "property": "magnetic ground state among collinear orders", "method": {"name": "r²SCAN", "program": "dft", "known_error": "On compounds whose moments are Eu's in our tests, it told rightly whether a magnet has a net moment or is an antiferromagnet in 40 of 65, gave a net moment to 25 of the 51 antiferromagnets, and gave moments to all 6 that have no magnetic order. Its competing phases and elements may have used any of our builds. Put on one zero, their energies agreed within 0.13 meV per atom in nine of ten, but about one magnetic run in fifty ended in another state."}, "notes": ["The moments are spins alone, and a site's is that within a sphere whose radius is about 0.4 of its atom's shortest bond.", "A label such as O1 counts that element's sites, in the structure's order.", "The values with spin–orbit coupling rest on a further run, with no atom moved and the spins started along c. All the others leave it out.", "r²SCAN puts Eu's filled 4f levels too high, which narrows the gap of a compound of divalent Eu or closes it, and its volume can be 5% too small. It also binds trivalent Eu too weakly, by about 0.6 eV for each Eu atom beyond its usual error, in our test against measurement.", "Beside the open 4f shell of trivalent Ce, Eu or Yb, the gap in r²SCAN usually opens at the 4f levels, and was 4 to 8 times too narrow in our tests on five oxides."], "caution": "Some of these results are doubtful; see the notes after them.", "values": {"magnetic_order": "ferromagnetic", "kind_of_order_is_decided_in_this_method": false, "net_moment_μB_per_formula_unit": 6.0, "magnetisation_T": 0.48, "site_moments_μB": {"Eu": 6.02, "O1": -0.07, "O3": -0.06}, "with_spin_orbit": {"sizes_of_spin_moments_μB": {"Eu": 5.98}, "net_spin_moment_μB_per_formula_unit": 5.98}, "without_it_on_the_same_k_points": {"sizes_of_spin_moments_μB": {"Eu": 6.02}, "net_spin_moment_μB_per_formula_unit": 6.0}, "list_of_orders": [{"order": "parallel spins", "energy_meV_per_magnetic_atom": 0}, {"order": "spins opposed in none of the Eu–Eu pairs at 3.76 Å and half at 6.44 Å", "energy_meV_per_magnetic_atom": 0.3}, {"order": "spins opposed in none of the Eu–Eu pairs at 3.76 Å and all at 6.44 Å", "energy_meV_per_magnetic_atom": 0.5}, {"order": "spins opposed in half of the Eu–Eu pairs at 3.76 Å and none at 6.44 Å", "energy_meV_per_magnetic_atom": 2.4}, {"order": "spins opposed in all of the Eu–Eu pairs at 3.76 Å and all at 6.44 Å", "energy_meV_per_magnetic_atom": 4.4}]}, "structure": {"cell": {"a": 7.462, "b": 10.497, "c": 7.512}, "sites": [["Eu", "4a", 0, 0, 0], ["Y", "8g", 0.2331, 0.2669, 0.25], ["Ta", "4b", 0, 0.5, 0], ["O", "4c", 0, 0.1392, 0.25], ["O", "4c", 0, 0.4352, 0.25], ["O", "4c", 0, 0.8672, 0.25], ["O", "16h", 0.1941, 0.3744, 0.5322]], "relaxed_in": "r²SCAN", "starting_structure": "a guess, made by putting other elements into another crystal's structure, and relaxing or resizing it with learned potentials"}, "ground_state": {"method": "r²SCAN", "program": "dft", "energy_above_hull_meV_per_atom": 0}, "notes_on_the_results": {"notes": ["By their coarse meshes of k-points, the list's energies can be several meV off.", "Its Eu has a moment of about 6 μB, which marks it as trivalent, or nearly so. The real trivalent ion has no moment in its ground state, since its orbital moment, which is left out here, cancels its spin. r²SCAN also puts its one empty majority-spin 4f level at or just above the Fermi level, which closes any real gap or makes it far too narrow.", "The magnetic order is undecided, since the lowest states are too close to rank with confidence. One of them has opposed spins and no net moment, and the values are for another.", "This is the lowest state found from nine collinear starts. The list's distances and energies, per Eu, are from rougher runs with fewer k-points, on the structure relaxed from parallel spins. With the full k-points, and relaxed only where that promised a gain, the best other state lies 0.3 meV per Eu higher. The gap depends on the order: in r²SCAN and on the same k-points, another state, with opposed spins and no net moment, has a gap that is 0.10 eV wider. In the rougher runs, an opposed order at +2.5 meV per Eu has a gap in r²SCAN that is 0.21 eV wider than parallel spins'. The list leaves out further states, from +2.5 up."]}}